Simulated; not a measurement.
{"formula": "YF3", "space_group": "P-3c1", "property": "large polarons", "method": {"name": "r²SCAN, by Fröhlich's model and Feynman's solution of it, from the band masses, the Born charges and the vibrations at Γ", "program": "dft", "known_error": "In our tests on six simple semiconductors and halides, the electrons' coupling lay within 20% of the value that follows from measurements in five (listed by Devreese, arXiv:cond-mat/0004497) and was half of it in CuCl (whose measured phonon we took from memory), and holes, edges of d or f bands and compounds of Pb, Bi or Po weren't tested."}, "notes": ["Masses are in electron masses, at the polar phonons' energy from each band edge, and α is the Fröhlich coupling. The model leaves out short-range forces, which can trap a carrier whatever its α.", "The remaining notes are on the crystal's structure and ground state.", "A real form can lie above another if it is made at high pressure or temperature. DFT can also misrank two forms, as r²SCAN puts rutile above anatase, and hcp Co above bcc.", "The gap of a halide in r²SCAN is typically 25 to 35% too narrow, by our tests."], "caution": "Some of these results are doubtful; see the notes after them.", "values": {"electron_frohlich_coupling": 14.2, "electron_polaron_binding_meV": null, "electron_polaron_mass_m_e": null, "hole_frohlich_coupling": 9.11, "hole_polaron_binding_meV": null, "hole_polaron_mass_m_e": null, "mean_longitudinal_polar_phonon_meV": 56}, "structure": {"cell": {"a": 6.765, "c": 6.95}, "sites": [["Y", "6f", 0.3458, 0, 0.25], ["F", "2a", 0, 0, 0.25], ["F", "4d", "1/3", "2/3", 0.1822], ["F", "12g", 0.0675, 0.3742, 0.9211]], "relaxed_in": "r²SCAN", "starting_structure": "a calculated one from the Materials Project"}, "ground_state": {"method": "r²SCAN", "program": "dft", "energy_above_hull_meV_per_atom": 27, "magnetic_order": "none"}, "notes_on_the_results": {"notes": ["ε∞ is 2.65 and ε₀ is 13.8, and 1/ε∞ − 1/ε₀, as a mean over directions, is 0.304. The longitudinal polar modes that screen most lie between 42 and 62 meV.", "Electrons, at Γ: the conductivity mass is 9.1, and α uses ⟨√m⟩² = 8.8, over 2 bands. Summed over the polar modes, α is 14.20, and with a mean phonon of 56 meV the length √(ħ/2mω) is 2.8 Å. The polaron is bound by 1350 meV, and its mass is 17000. With the band's anisotropy, the coupling is taken to add to the polaron's mass as α = 18.17 would in a round band. The bands' mixing, which is left out, would make the polaron heavier. By direction and band, the masses run from about 4.0 to 38 or more, so one mass stands for them only roughly. The polaron's binding and mass count as no value, since so strongly coupled a carrier may well trap itself and hop, which a large polaron's model doesn't describe.", "Holes, at Γ: the conductivity mass is 3.4, and α uses ⟨√m⟩² = 3.6. Summed over the polar modes, α is 9.11, and with a mean phonon of 56 meV the length √(ħ/2mω) is 4.3 Å. The polaron is bound by 653 meV, and its mass is 330. The polaron's binding and mass count as no value, since so strongly coupled a carrier may well trap itself and hop, which a large polaron's model doesn't describe.", "The lowest vibration at Γ, at 25 cm⁻¹, is too near zero to tell whether the crystal would distort.", "The remaining notes are on the crystal's structure and ground state.", "The crystal lies 27 meV per atom above another structure of this formula, a measured one (COD 4124705) in space group Pnma."]}, "run_times": {"this_property": ["r²SCAN DFPT Γ-point phonons, permittivity and Born charges with their ground state (24 atoms, 48 k-points, 48-point k-mesh for the density and further k-points of its own for the field's response): 49 s on 16 vCPUs (AMD EPYC).", "r²SCAN single point with band energies (24 atoms, 48 k-points, bands at 56 k-points): 9 s on 16 vCPUs (AMD EPYC).", "Together these used 15 vCPU-minutes."]}}